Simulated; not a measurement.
{"film": "amorphous InGaZnO₄", "defect": "one added H", "method": "Plane-wave PAW DFT in VASP 6.6.1, with the potentials In_d, Ga_d_GW, Zn, O and H, at 450 eV, in a periodic amorphous cell of about 72 metal atoms, made self-consistent at the one k-point (¼, ¼, ¼). Each run begins with a rough one in PBEsol, which in a charged cell gives a BRMIX warning, as it starts from neutral atoms. Every run is a single point at a structure that r²SCAN relaxed in our DFT code, in a cell that a learned potential had quenched. A defect's structure is a minimum from a search about one site. It needn't be the lowest there, nor its charge the stable one. The cell has one defect for about 100 O, and a uniform background cancels any charge. Its O are matched to the perfect film's by the least movement, which also names any vacant site, and a distance from the defect is from the nearest of that site and its H. The O K edge is the absorption of X-rays by one O's 1s electron, in the dipole approximation, as the mean of three polarisations. The cell is made self-consistent, without spin, with a whole 1s electron or half of one taken from that O and from the cell, in the meta-GGA r²SCAN or LAK. With that density held, the empty levels are found at four special k-points. A line's energy is its level, plus the cost in total energy of the whole hole in the same functional, plus one constant for each method, which puts crystalline ZnO's highest peak at 537.6 eV, the median of seven published spectra, which span 1.1 eV. Lines are Gaussians, 1 eV wide at half height, and there are no vibrations or excitations of a second electron. Everything is for 528 to 548 eV. The edge is where the cross-section first reaches 0.25 Mb, the mean energy is weighted by it, and a peak is a maximum that stands out by 3% of the highest. An initial-state shift is the depth of r²SCAN's 1s level with no hole, less the mean in the perfect cell. For that, the levels of the half of the atoms that lie furthest from the defect are aligned with the perfect cell's. The O is the hydroxyl's, or at a vacancy the one within 4 Å whose level the vacancy changes most, up or down. It's compared with the O at the same site of the perfect film. A film's spectrum would be the mean over all its O. The initial-state shifts aren't corrected for the charged defect's periodic images or background. In, Ga and Zn count as bonded to O within 2.65, 2.35 and 2.5 Å, and to H within 2.45, 2.2 and 2.25, and H to O within 1.3.", "film's_making": "The film is modelled by 8 cubic, periodic and stoichiometric cells of 168 atoms, with no surface and no hydrogen of their own. A learned potential cooled each from a melt, at 10 K/ps from 1,900 to 700 K, at no pressure. r²SCAN relaxed the cells to zero pressure, though a cube keeps a shear stress of about 1 GPa, and aged them: it put a vacancy (neutral, and +2) or a proton at each O, or a hydride beside each metal atom, relaxed, undid that and relaxed again, and kept any form that was over 0.04 eV lower with no O–O or metal–metal bond. A wider search can still find lower ones. A sputtered or ALD film isn't made so, and its structure may differ.", "known_errors": "At three sites in r²SCAN with a whole hole, a 3×3×3 mesh in place of the four k-points changed the cross-section by 1% on average, and moved the edge and peaks by at most 0.1 eV, though a faint peak can come or go. No larger cell was tried, and no second code has repeated a spectrum.", "lab_check": "Six measured peaks of crystalline β-Ga₂O₃, In₂O₃ and Mg(OH)₂ were compared with our nearest ones. On the scale that we had fixed beforehand, from the highest peaks of ZnO and MgO, r²SCAN's with a whole hole were 1.0 eV off on average, or 30% of the peaks' spacing, which misses our bar of 15%. That matched different peaks of MgO, so after seeing the spectra we set the scale here on ZnO alone. On it the miss is 0.5 eV (15%) with a whole hole in either functional, which is no fresh test. Half a hole does as well on the oxides, but gives no separate first peak in the hydroxide. The heights weren't checked, and we found no measured spectrum of a film like these or of a defect.", "series": "O K edges: added H atoms in amorphous InGaZnO₄", "cell": {"name": "cell 1, site 97", "atoms_with_no_defect": "In24 Ga24 Zn24 O96", "side_Å": 12.93, "film's_density_g/cm³": 5.84}, "charge": "+1", "hydrogen_is": "a hydroxyl", "atoms_within_4_Å_of_the_defect_or_described_below,_by_their_numbers_in_this_cell,_xyz_in_Å": "H 168: 0.00 0.00 0.00; O 129: 0.14 -0.08 -0.96; O 137: 2.01 -0.22 0.92; Ga 40: 2.13 -0.42 -1.02; O 135: -0.83 1.81 1.63; Ga 30: -0.01 1.69 -2.05; Zn 57: -1.05 -1.23 -2.13; Ga 32: -2.32 1.49 0.60; O 74: 0.95 2.60 -0.74; O 97: -1.80 2.14 -1.12; O 147: -2.96 -0.11 1.10; Ga 45: 0.19 3.13 0.85; O 101: 2.34 1.00 -2.19; O 73: 1.79 -1.99 -2.10; O 105: -1.01 0.63 -3.26; O 104: -2.88 -0.62 -1.84; O 134: -0.74 -3.17 -1.47; In 17: 2.59 1.48 1.97; Ga 27: 1.09 -3.44 -1.23; O 133: 1.87 -3.31 0.46", "about_this_form": ["The film doesn't go back once this defect is undone, so its changes include a lasting rearrangement."], "O": "atom 129", "is": "a hydroxyl's O", "neighbours_(and_how_many_O_each_metal_has)": "Ga at 2.02 Å (5 O), Zn at 2.02 Å (5 O), Ga at 2.08 Å (5 O); H at 0.970 Å", "from_the_defect_Å": 0.97, "in_the_perfect_film": "Ga at 1.80 Å (4 O), Ga at 1.88 Å (5 O), Zn at 1.92 Å (5 O)", "moved_from_there_Å": 0.27, "initial-state_shift_in_r²SCAN_eV": 1.11, "of_which_the_change_from_the_perfect_film_eV": 1.43, "absorption_in_the_perfect_film": {"cross-section_in_Mb_at_every_0.5_eV_from_528_eV": {"r²SCAN, whole hole": "0.00 0.00 0.00 0.00 0.00 0.01 0.03 0.07 0.14 0.23 0.34 0.46 0.66 0.90 0.90 0.79 0.84 0.86 0.91 1.05 1.04 0.89 0.75 0.74 0.77 0.71 0.62 0.54 0.48 0.41 0.36 0.37 0.38 0.35 0.33 0.35 0.33 0.29 0.30 0.34 0.37", "r²SCAN, half a hole": "0.00 0.00 0.00 0.00 0.01 0.03 0.06 0.10 0.15 0.21 0.26 0.38 0.58 0.76 0.78 0.77 0.85 0.90 0.95 1.07 1.10 1.01 0.91 0.93 1.02 1.00 0.89 0.80 0.70 0.57 0.51 0.51 0.46 0.42 0.43 0.41 0.36 0.36 0.38 0.40 0.42", "LAK, whole hole": "0.00 0.00 0.00 0.00 0.00 0.01 0.03 0.08 0.15 0.24 0.35 0.47 0.69 0.91 0.87 0.78 0.83 0.86 0.88 0.97 0.98 0.83 0.68 0.68 0.73 0.71 0.62 0.53 0.46 0.39 0.35 0.37 0.38 0.35 0.33 0.34 0.31 0.28 0.29 0.33 0.36"}, "peaks_in_eV_(and_Mb)": {"r²SCAN, whole hole": "534.7 (0.94), 537.7 (1.07), 539.9 (0.77)", "r²SCAN, half a hole": "534.7 (0.79), 537.9 (1.10), 540.2 (1.03)", "LAK, whole hole": "534.6 (0.92), 537.7 (1.00), 540.1 (0.74), 543.8 (0.39)"}, "edge_eV": {"r²SCAN, whole hole": 532.57, "r²SCAN, half a hole": 532.89, "LAK, whole hole": 532.53}, "mean_energy_eV": {"r²SCAN, whole hole": 538.97, "r²SCAN, half a hole": 539.44, "LAK, whole hole": 538.92}}, "absorption_with_the_defect": {"cross-section_in_Mb_at_every_0.5_eV_from_528_eV": {"r²SCAN, whole hole": "0.00 0.00 0.00 0.00 0.00 0.00 0.00 0.00 0.00 0.01 0.03 0.08 0.20 0.40 0.68 1.05 1.42 1.49 1.25 1.05 0.99 0.96 0.87 0.76 0.69 0.65 0.61 0.61 0.67 0.75 0.76 0.67 0.56 0.48 0.43 0.42 0.43 0.43 0.40 0.36 0.33", "r²SCAN, half a hole": "0.00 0.00 0.00 0.00 0.00 0.00 0.00 0.00 0.00 0.01 0.04 0.07 0.13 0.20 0.29 0.46 0.85 1.21 1.17 1.08 1.08 1.18 1.21 1.04 0.90 0.81 0.77 0.79 0.86 0.96 0.99 0.95 0.83 0.68 0.58 0.53 0.53 0.52 0.47 0.44 0.39", "LAK, whole hole": "0.00 0.00 0.00 0.00 0.00 0.00 0.00 0.00 0.00 0.01 0.05 0.13 0.30 0.53 0.78 1.03 1.24 1.32 1.18 1.03 1.00 0.94 0.81 0.68 0.61 0.59 0.59 0.60 0.66 0.73 0.75 0.67 0.57 0.50 0.45 0.43 0.44 0.43 0.38 0.34 0.32"}, "peaks_in_eV_(and_Mb)": {"r²SCAN, whole hole": "536.3 (1.52), 542.8 (0.77)", "r²SCAN, half a hole": "536.6 (1.24), 538.8 (1.23), 542.9 (0.99)", "LAK, whole hole": "536.4 (1.32), 542.8 (0.76)"}, "edge_eV": {"r²SCAN, whole hole": 534.15, "r²SCAN, half a hole": 534.78, "LAK, whole hole": 533.89}, "mean_energy_eV": {"r²SCAN, whole hole": 539.83, "r²SCAN, half a hole": 540.65, "LAK, whole hole": 539.79}}, "change_from_the_perfect_film_eV": {"edge": {"r²SCAN, whole hole": 1.57, "r²SCAN, half a hole": 1.89, "LAK, whole hole": 1.36}, "mean energy": {"r²SCAN, whole hole": 0.87, "r²SCAN, half a hole": 1.21, "LAK, whole hole": 0.87}}, "run_times": ["r²SCAN ground state, with core levels and field gradients, in VASP, 2 runs (168 to 169 atoms): 577 to 1,114 s each on 16 vCPUs (AMD EPYC).", "r²SCAN single point with a core hole, and its absorption at that density, in VASP, 2 runs (168 to 169 atoms): 1,759 to 2,434 s each on 16 vCPUs (AMD EPYC).", "r²SCAN single point with half a core hole, and its absorption at that density, in VASP, 2 runs (168 to 169 atoms): 2,919 to 3,076 s each on 16 vCPUs (AMD EPYC).", "LAK single point with a core hole, and its absorption at that density, in VASP, 2 runs (168 to 169 atoms): 2,359 to 4,161 s each on 16 vCPUs (AMD EPYC).", "LAK ground state, with core levels and field gradients, in VASP, 2 runs (168 to 169 atoms): 547 to 597 s each on 16 vCPUs (AMD EPYC, Intel Xeon)."]}